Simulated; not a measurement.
{"formula": "Ag2Mg2F7", "space_group": "Fd-3m", "property": "electric field gradients and quadrupole couplings", "method": {"name": "r²SCAN", "program": "dft", "known_error": "In our tests on 74 crystals, none a known magnet or with a U, 83 quadrupole couplings lay typically 10% from the measured ones, but small ones can be far off, and in four salts with nearly degenerate d orbitals Fe's Mössbauer splittings were mostly 1.6 to 3 times too large."}, "notes": ["The gradients are for atoms at rest. Vzz is the tensor's principal value of largest size. A coupling is the size of eQVzz/h, for the isotope's tabulated quadrupole moment Q (Stone, IAEA, INDC(NDS)-0833, 2021). A site's number counts its element's sites in the structure's order.", "The gradients are those of the magnetic state, whose order, uneven filling of the orbitals or slight distortion can give a site a gradient or an asymmetry that the structure's symmetry forbids. Where it makes a site's atoms differ, the largest is given. An NQR line leaves out the hyperfine field of that order, which would split it.", "The remaining notes are on the crystal's structure and ground state.", "Without a U, r²SCAN can turn an insulating oxide or halide with moments into a metal.", "r²SCAN can give a metal moments that are too large, or that the real one lacks, and can choose the wrong order."], "caution": "The crystal's structure or ground state is in some doubt; see the notes after the results.", "structure": {"origin_choice": 2, "cell": {"a": 10.264}, "sites": [["Ag", "16c", 0, 0, 0], ["Mg", "16d", 0.5, 0.5, 0.5], ["F", "8a", 0.125, 0.125, 0.125], ["F", "48f", 0.4243, 0.125, 0.125]], "relaxed_in": "r²SCAN", "starting_structure": "a calculated one from the Alexandria database"}, "values": {"sites": {"Ag": {"Vzz_1e21_V_per_m2": 14.3, "asymmetry": 0.0}, "Mg": {"Vzz_1e21_V_per_m2": 0.81, "asymmetry": 0.0, "Vzz_axis": "along ⟨111⟩", "isotope": "25Mg", "quadrupole_coupling_size_MHz": 3.91, "highest_NQR_line_MHz": 1.17}, "F1": {"Vzz_1e21_V_per_m2": 0.0}, "F2": {"Vzz_1e21_V_per_m2": -1.07, "asymmetry": 0.39}}}, "ground_state": {"method": "r²SCAN", "program": "dft", "energy_above_hull_meV_per_atom": 15, "magnetic_order": "ferromagnetic"}, "notes_on_the_results": {"notes": ["Among the atoms of Mg, Vzz lies along 4 different directions.", "At Ag and F2, a coarser mesh of k-points may change the gradient by up to a quarter, or by 0.04 × 10²¹ V/m² where it is small.", "The remaining notes are on the crystal's structure and ground state.", "The Ag ions lie on a symmetry axis and, by a rough count from the net moment, may have their d level partly filled, and no run started from a Jahn–Teller distortion that alternates from ion to ion. So r²SCAN could have missed a gap that needs such a distortion, or an order of the orbitals or charges.", "The ground state's Fermi level lies about 0.1 eV below a gap of about 3.1 eV, with 2 holes between them for every 22 atoms."]}, "run_times": {"this_property": ["r²SCAN single point with electric field gradients, 2 runs (22 atoms, spin-polarised): 18 s (7×7×7 k-mesh) and 28 s (9×9×9 k-mesh) on 16 vCPUs (AMD EPYC)."]}}